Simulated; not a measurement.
{"material": "amorphous SiO₂/largely crystalline HfO₂ with an oxide layer of Tm, at 3.6×10¹⁴ cations/cm²", "family": "thinner and thicker dipole layers between amorphous silica and largely crystalline hafnia", "design": {"dopant": "Tm", "codopant": null, "share": 50, "cations": 4}, "added_cations_1e14_per_cm2": {"Tm": 3.63}, "method": "Learned potentials made this structure. NEP89 quenched the two films, and PET-MAD relaxed them, and then, with every mass set to 25 u, melted the middle of the stack at 5000 K, held it at 3200 K for 4.5 ps, cooled it to 1400 K in 9 ps and then to 100 K, and relaxed it. r²SCAN in our DFT code at 500 eV (PAW, Γ point, dipole correction) then relaxed it for up to 12 steps, towards 0.12 eV/Å. Atoms tagged 0 stayed where the potentials put them, and those tagged 2 moved as one body. The undoped stacks' and crystalline oxides' values were calculated beforehand in our DFT code, with the same PAW files. A threshold shift is the vacuum step of a blank, which is the same stack with a layer of HfO₂, less this stack's. The learned potential is poor for open 4f shells, so it melted Lu in place of Tm, and only the DFT relaxation tells the two apart. There Tm is trivalent, with its 4f electrons held in the core, so their levels are left out of the gap. The blank's layer has as many cations as this one. What HSE06 adds to the blank is taken from a blank with eight. No cell was tested for whether bonds still join the silica to the hafnia.", "check_against_measurements": "At this dose the method failed its check. With La, Al and Y, mean shifts from the blank were 0.165 V off, where predicting no shift gives 0.166, though the three came out in the measured order. From the stack with no layer, which wasn't the check's zero, they were 0.05 V off. The measured values were interpolated or scaled from other doses, and the other elements and quantities are unchecked at this one. No measured shift was compared for Tm.", "limits": "There is no silicon channel, gate metal or fixed charge, and the layer was put at the interface by hand. The potentials have no explicit long-range electrostatics. PET-MAD's energies favour large dipoles more than r²SCAN's do, so it probably exaggerates differences between layers. The slab's free faces can set its gap. The melt's height is fixed by an assumed volume for each oxide, which the added thickness mostly repeats.", "note": "This is one small glass. Its step scatters from glass to glass by 0.6 to 1.2 V, depending on the layer, so only the mean of many is a prediction. A state's shares are as our DFT code divides it among the atoms, and another division would give other shares.", "caution": "Some of these results are doubtful; see the notes after them.", "zero_of_the_shifts": "The blank only adds HfO₂ to HfO₂, which should shift nothing, yet its vacuum step lies 0.21 ± 0.05 V from that of the stack with no layer, for an unknown cause. So the zero of these shifts is unsure by about that much, and those from the blank were mostly more negative than the measured ones. This layer's mean shift is negative from the blank and positive from the stack with no layer, so the calculation doesn't show which way it moves a threshold.", "threshold_shift_of_all_cells_V": {"mean": -0.012, "standard_error": 0.068, "cells": 128, "mean_from_the_stack_with_no_layer": 0.201}, "r2SCAN": {"vacuum_step_hafnia_less_silica_eV": -0.309, "slab_gap_eV": 3.809, "highest_filled_state_shares": {"O": 0.96, "Si": 0.0, "Hf": 0.04, "Tm": 0.0}, "lowest_empty_state_shares": {"O": 0.48, "Si": 0.01, "Hf": 0.48, "Tm": 0.03}, "threshold_shift_V": -1.478, "largest_force_left_eV_per_angstrom": 0.155, "dopants": {"Tm": {"effective_coordination_number": 5.11, "oxygen_bond_angstrom": 2.214, "share_of_its_oxygens_on_Si": 0.59, "share_of_its_oxygens_on_Hf": 0.65}}, "Si_O_Si_bridges": 41, "oxygens_on_one_Si": 14, "O_O_bonds": 0}, "structure_from_the_learned_potentials": {"cell_angstrom": [10.5, 10.5, 28.0], "elements": "O O O O O Si Si O Si Si Si Si O O O O O O Si O O O Si O Si Si O Si Si O O O O O O Si O O O O Si O O O O Si Si Si O O O Si Si Si O O O O O O O Si O O O Si O O Si Si O O Hf O O O Hf Hf O O O O Hf O O Hf O O Hf O Hf O O O Hf O O O O O Hf Hf O O O O O O O Hf O O O O O O O Hf Hf Hf Hf O O O O O Hf O O Hf Hf O O Hf Hf O O Hf Hf O Hf Hf O O O O Tm Tm O Tm O O Tm O", "tags": "0001110111010010110000111011001110100011000101001010110000100111100011111221121121211121112222111222211222222112111211222111222222121121121112211111111111", "positions_angstrom": [[0.65, 7.372, 8.631], [7.923, 1.244, 8.86], [8.606, 9.774, 5.847], [3.911, 0.895, 13.762], [0.808, 9.108, 10.408], [7.502, 6.983, 10.003], [7.054, 9.508, 6.29], [7.325, 5.577, 10.884], [8.013, 2.823, 9.17], [6.12, 4.376, 10.942], [3.577, 5.791, 7.222], [2.247, 9.305, 11.139], [9.646, 9.429, 8.155], [1.666, 3.479, 5.295], [6.127, 7.752, 10.376], [0.365, 2.667, 7.393], [10.196, 4.337, 12.182], [1.993, 5.042, 11.052], [6.63, 6.561, 7.025], [2.725, 1.775, 6.916], [2.504, 6.864, 6.623], [7.392, 6.573, 8.47], [4.941, 7.911, 11.47], [0.793, 2.025, 11.12], [7.275, 8.81, 13.025], [6.426, 0.661, 8.597], [6.635, 3.237, 9.924], [9.971, 2.884, 11.457], [10.016, 9.482, 6.586], [9.395, 3.806, 5.522], [9.282, 3.211, 10.058], [8.92, 7.791, 10.144], [5.633, 0.537, 9.973], [0.58, 0.2, 6.404], [8.176, 10.002, 12.413], [1.262, 1.297, 7.406], [8.175, 3.65, 7.835], [7.003, 2.709, 5.596], [8.96, 2.081, 12.415], [4.628, 4.782, 10.46], [0.353, 3.848, 6.246], [1.536, 0.612, 8.835], [5.041, 6.431, 7.314], [4.707, 6.878, 12.642], [3.737, 4.37, 6.476], [1.169, 5.114, 12.461], [5.783, 1.675, 5.905], [3.136, 2.977, 5.911], [6.966, 8.804, 14.63], [4.432, 2.27, 5.178], [7.983, 7.37, 12.852], [7.929, 3.869, 6.249], [3.088, 4.534, 9.987], [1.984, 1.551, 10.132], [6.676, 9.743, 7.862], [6.801, 7.912, 6.12], [5.627, 1.62, 7.54], [6.175, 0.134, 5.463], [3.619, 8.494, 10.7], [0.434, 5.36, 6.863], [0.163, 8.031, 6.17], [10.213, 8.46, 9.362], [2.863, 2.886, 9.788], [6.229, 3.949, 12.471], [0.874, 6.604, 12.958], [0.928, 6.899, 7.076], [2.892, 5.455, 8.653], [7.207, 5.324, 6.138], [8.154, 0.928, 13.234], [2.98, 0.258, 14.96], [2.812, 0.404, 10.978], [1.906, 4.228, 13.568], [1.53, 8.026, 14.242], [1.504, 0.196, 20.809], [10.248, 8.301, 22.819], [4.326, 3.995, 15.158], [5.725, 4.924, 16.197], [3.252, 1.612, 21.292], [3.115, 6.707, 19.105], [6.753, 1.554, 19.179], [6.753, 0.243, 22.764], [4.827, 9.294, 18.166], [10.25, 6.861, 21.296], [2.903, 4.218, 17.425], [2.853, 6.61, 14.915], [4.877, 7.418, 18.549], [5.0, 7.976, 21.005], [6.647, 6.143, 14.81], [10.461, 1.113, 15.749], [5.974, 1.286, 16.831], [5.001, 9.449, 22.394], [8.512, 5.447, 20.81], [3.251, 0.243, 22.765], [8.498, 7.973, 21.008], [2.444, 4.723, 15.42], [8.496, 4.573, 17.81], [6.566, 1.297, 13.294], [6.747, 8.302, 22.822], [5.0, 2.727, 21.002], [6.752, 5.492, 22.764], [5.001, 4.198, 22.393], [8.506, 6.291, 18.717], [5.705, 9.153, 12.398], [10.254, 5.492, 22.769], [3.251, 5.494, 22.767], [3.252, 8.303, 22.82], [8.512, 0.196, 20.81], [1.503, 5.446, 20.81], [10.253, 0.241, 22.767], [9.917, 4.222, 16.434], [9.166, 5.401, 14.935], [8.501, 2.724, 21.007], [5.95, 4.118, 17.945], [10.242, 8.317, 15.006], [9.114, 2.348, 16.737], [1.5, 7.974, 21.009], [1.393, 0.22, 14.66], [5.049, 0.668, 18.56], [3.249, 6.863, 21.294], [6.748, 6.863, 21.296], [1.501, 9.448, 22.395], [6.681, 6.922, 19.212], [0.614, 3.615, 18.428], [8.847, 0.692, 14.639], [5.006, 0.2, 20.809], [10.253, 3.052, 22.817], [8.501, 9.447, 22.394], [6.749, 3.053, 22.818], [1.504, 2.724, 21.005], [1.503, 4.198, 22.394], [8.52, 7.405, 15.218], [3.253, 3.052, 22.819], [3.344, 1.253, 16.23], [1.559, 5.398, 18.616], [6.75, 1.614, 21.294], [10.414, 6.605, 19.127], [3.364, 1.613, 19.068], [8.504, 4.198, 22.394], [7.287, 2.699, 17.576], [0.783, 0.771, 17.471], [2.038, 2.287, 17.723], [10.252, 1.611, 21.293], [5.002, 5.448, 20.808], [6.948, 3.439, 15.56], [0.889, 5.621, 16.638], [3.341, 9.164, 15.106], [4.872, 7.656, 14.685], [5.342, 2.059, 14.976], [4.955, 6.778, 16.702], [5.022, 0.667, 11.9], [2.091, 9.064, 12.684], [8.33, 7.403, 17.113], [7.772, 5.205, 13.226], [0.973, 2.958, 15.775]]}, "structure_after_r2SCAN": {"cell_angstrom": [10.5, 10.5, 28.0], "elements": "O O O O O Si Si O Si Si Si Si O O O O O O Si O O O Si O Si Si O Si Si O O O O O O Si O O O O Si O O O O Si Si Si O O O Si Si Si O O O O O O O Si O O O Si O O Si Si O O Hf O O O Hf Hf O O O O Hf O O Hf O O Hf O Hf O O O Hf O O O O O Hf Hf O O O O O O O Hf O O O O O O O Hf Hf Hf Hf O O O O O Hf O O Hf Hf O O Hf Hf O O Hf Hf O Hf Hf O O O O Tm Tm O Tm O O Tm O", "tags": "0001110111010010110000111011001110100011000101001010110000100111100011111221121121211121112222111222211222222112111211222111222222121121121112211111111111", "positions_angstrom": [[0.65, 7.372, 8.631], [7.923, 1.244, 8.86], [8.606, 9.774, 5.847], [4.038, 1.144, 13.69], [0.845, 9.12, 10.394], [7.493, 7.01, 10.017], [7.054, 9.508, 6.29], [7.28, 5.627, 10.936], [8.038, 2.821, 9.184], [6.139, 4.406, 10.941], [3.577, 5.791, 7.222], [2.268, 9.384, 11.165], [9.646, 9.429, 8.155], [1.666, 3.479, 5.295], [6.158, 7.839, 10.411], [0.365, 2.667, 7.393], [10.35, 4.387, 12.118], [2.098, 5.164, 11.048], [6.63, 6.561, 7.025], [2.725, 1.775, 6.916], [2.504, 6.864, 6.623], [7.392, 6.573, 8.47], [5.028, 8.098, 11.552], [0.822, 2.025, 11.104], [7.255, 8.997, 13.09], [6.426, 0.661, 8.597], [6.667, 3.234, 9.962], [10.041, 2.927, 11.498], [10.016, 9.482, 6.586], [9.395, 3.806, 5.522], [9.277, 3.183, 10.113], [8.928, 7.798, 10.15], [5.639, 0.538, 9.97], [0.58, 0.2, 6.404], [8.293, 10.12, 12.562], [1.262, 1.297, 7.406], [8.175, 3.65, 7.835], [7.003, 2.709, 5.596], [9.117, 2.163, 12.571], [4.674, 4.821, 10.402], [0.353, 3.848, 6.246], [1.536, 0.612, 8.835], [5.041, 6.431, 7.314], [4.94, 7.118, 12.806], [3.737, 4.37, 6.476], [1.25, 5.197, 12.436], [5.783, 1.675, 5.905], [3.136, 2.977, 5.911], [6.945, 9.077, 14.699], [4.432, 2.27, 5.178], [7.86, 7.496, 13.005], [7.929, 3.869, 6.249], [3.126, 4.564, 9.985], [2.016, 1.567, 10.127], [6.676, 9.743, 7.862], [6.801, 7.912, 6.12], [5.627, 1.62, 7.54], [6.175, 0.134, 5.463], [3.614, 8.492, 10.836], [0.434, 5.36, 6.863], [0.163, 8.031, 6.17], [10.23, 8.469, 9.373], [2.89, 2.92, 9.803], [6.093, 3.885, 12.454], [0.962, 6.68, 12.987], [0.928, 6.899, 7.076], [2.892, 5.455, 8.653], [7.207, 5.324, 6.138], [8.321, 1.025, 13.422], [2.994, 0.634, 14.856], [2.872, 0.44, 10.94], [2.028, 4.347, 13.54], [1.535, 8.159, 14.222], [1.782, 0.66, 20.984], [10.527, 8.765, 22.994], [4.364, 4.256, 15.063], [5.423, 5.248, 16.518], [3.53, 2.077, 21.467], [3.371, 7.118, 19.295], [7.048, 2.041, 19.312], [7.031, 0.707, 22.938], [5.146, 9.711, 18.354], [10.528, 7.325, 21.47], [3.328, 4.685, 17.338], [2.955, 6.87, 14.943], [5.146, 7.846, 18.781], [5.278, 8.44, 21.18], [6.447, 6.464, 15.126], [10.588, 1.543, 15.827], [6.02, 1.787, 17.03], [5.279, 9.913, 22.569], [8.79, 5.911, 20.984], [3.529, 0.707, 22.94], [8.776, 8.437, 21.182], [2.523, 4.958, 15.349], [8.858, 4.827, 18.053], [6.748, 1.446, 13.492], [7.025, 8.766, 22.997], [5.279, 3.191, 21.177], [7.03, 5.956, 22.939], [5.279, 4.662, 22.567], [8.755, 6.59, 18.888], [5.776, 9.428, 12.349], [10.532, 5.956, 22.944], [3.529, 5.958, 22.942], [3.53, 8.767, 22.994], [8.79, 0.66, 20.984], [1.781, 5.91, 20.985], [10.531, 0.705, 22.942], [9.997, 4.701, 16.418], [9.078, 5.673, 14.918], [8.779, 3.188, 21.182], [6.218, 4.649, 18.164], [10.268, 8.481, 14.987], [9.172, 2.828, 16.59], [1.778, 8.438, 21.183], [1.437, 0.859, 14.547], [5.344, 1.074, 18.816], [3.528, 7.328, 21.469], [7.027, 7.327, 21.47], [1.779, 9.912, 22.569], [6.987, 7.382, 19.372], [1.167, 3.984, 18.684], [9.008, 0.79, 14.834], [5.284, 0.664, 20.984], [10.531, 3.516, 22.991], [8.78, 9.911, 22.569], [7.027, 3.517, 22.993], [1.782, 3.188, 21.18], [1.782, 4.662, 22.569], [8.52, 7.665, 15.259], [3.531, 3.516, 22.994], [3.451, 1.628, 16.11], [1.814, 5.849, 18.738], [7.028, 2.078, 21.468], [10.662, 6.98, 19.267], [3.631, 2.029, 19.156], [8.782, 4.662, 22.568], [7.431, 3.171, 17.647], [0.988, 1.221, 17.51], [2.336, 2.654, 17.758], [10.53, 2.075, 21.467], [5.28, 5.913, 20.983], [6.847, 3.914, 15.672], [1.044, 5.952, 16.743], [3.216, 9.518, 15.084], [4.86, 8.008, 14.882], [5.402, 2.352, 15.059], [4.963, 7.216, 16.95], [5.257, 1.093, 11.922], [1.972, 9.282, 12.709], [8.581, 7.508, 17.159], [7.281, 5.356, 13.593], [1.085, 3.415, 15.9]]}, "notes_on_the_results": {"known_limit": "Where our DFT code holds a lanthanide's 4f shell in the core, it uses pslibrary's PAW files with an added f projector. That projector was set by agreement with VASP, so a repeat in VASP isn't wholly independent. "}, "run_times": ["melt and quench of 2 cells with the learned potential PET-MAD, 64 runs (154 atoms): 1,906 to 5,126 s each on 4 vCPUs (AMD EPYC, Intel Xeon).", "r²SCAN relaxation in our DFT code, 128 runs (154 atoms): 114 to 823 s each on 16 vCPUs (AMD EPYC, Intel Xeon).", "HSE06 single point in our DFT code, 4 runs (154 atoms): 477 to 564 s each on 16 vCPUs (AMD EPYC)."]}